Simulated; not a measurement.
{"formula": "C12H12N2O3S", "space_group": "P-1", "property": "spin–orbit splittings at the band edges", "method": {"name": "r²SCAN with spin–orbit coupling", "program": "dft", "known_error": "In our tests on 11 semiconductors with no atom heavier than tellurium, r²SCAN's split-off energies were typically 5% under the measured ones (in Carrier and Wei, arXiv:cond-mat/0403409), while its gaps are usually too narrow, and its spin splittings have had only one test against measurement (Sakano et al., arXiv:1205.3005)."}, "notes": ["The bands, and so the gap, were made self-consistent with spin–orbit coupling, with no atom moved.", "The crystal has an inversion, which with time reversal keeps every level twofold, so no band's spins are split.", "Coordinates of k are in the reciprocal axes of the conventional cell."], "caution": "The crystal's structure or ground state is in some doubt; see the notes after the results.", "structure": {"cell": {"a": 7.896, "b": 8.135, "c": 10.359, "alpha": 107.66, "beta": 97.01, "gamma": 111.16}, "sites": [["C", "2i", 0.0217, 0.25, 0.3525], ["C", "2i", 0.0632, 0.9199, 0.7803], ["C", "2i", 0.1105, 0.7962, 0.4448], ["C", "2i", 0.1183, 0.7439, 0.5611], ["C", "2i", 0.1537, 0.1853, 0.9488], ["C", "2i", 0.2433, 0.0889, 0.9917], ["C", "2i", 0.2444, 0.7992, 0.3694], ["C", "2i", 0.2664, 0.5397, 0.9419], ["C", "2i", 0.26, 0.6902, 0.5994], ["C", "2i", 0.3746, 0.1284, 0.1221], ["C", "2i", 0.3862, 0.7492, 0.4119], ["C", "2i", 0.395, 0.6929, 0.5256], ["H", "2i", -0.0018, 0.8328, 0.4106], ["H", "2i", 0.0704, 0.3773, 0.3266], ["H", "2i", 0.1426, 0.2447, 0.4113], ["H", "2i", 0.1748, 0.4716, 0.8357], ["H", "2i", 0.2363, 0.8376, 0.2784], ["H", "2i", 0.272, 0.681, 0.9909], ["H", "2i", 0.2641, 0.6454, 0.6877], ["H", "2i", 0.3076, 0.0367, 0.1763], ["H", "2i", 0.407, 0.5481, 0.9405], ["H", "2i", 0.4178, 0.276, 0.1908], ["H", "2i", 0.4994, 0.1073, 0.1029], ["H", "2i", 0.5057, 0.6523, 0.5548], ["O", "2i", 0.1849, 0.917, 0.8837], ["O", "2i", 0.364, 0.3174, 0.64], ["O", "2i", 0.4615, 0.167, 0.7499], ["N", "2i", 0.0388, 0.0746, 0.8131], ["N", "2i", 0.4702, 0.2447, 0.665], ["S", "2i", 0.1663, 0.4067, 0.0466]], "relaxed_in": "r²SCAN+rVV10", "starting_structure": "a measured one from the Crystallography Open Database"}, "values": {"r²SCAN_gap_without_the_coupling_eV": 1.55, "r²SCAN_gap_with_the_coupling_eV": 1.55, "valence_top_at": "zone-boundary point k = (0.5, 0, 0)", "conduction_bottom_at": "near k = (0.29, 0.29, −0.04)", "valence_spin_splitting_meV": 0, "valence_spin_splitting_coefficient_α_eV_Å": 0, "conduction_spin_splitting_meV": 0, "conduction_spin_splitting_coefficient_α_eV_Å": 0}, "ground_state": {"method": "r²SCAN+rVV10", "program": "dft", "energy_above_hull_meV_per_atom": 322, "magnetic_order": "none"}, "notes_on_the_results": {"notes": ["Without the coupling, neither edge is a threefold level that lies clear of the other bands, so no split-off energy is given.", "The remaining notes are on the crystal's structure and ground state.", "Its volume ends 8% smaller than in the measured structure from which it began. The calculation leaves out thermal and zero-point expansion.", "In our tests on crystals of molecules, so narrow a gap in r²SCAN+rVV10 was typically 25 to 40% narrower than HSE06's, which may itself be too narrow."]}, "run_times": {"this_property": ["r²SCAN single point, 2 runs (60 atoms): 11 s (18 k-points) and 21 s (75 k-points) on 16 vCPUs (Intel Xeon).", "r²SCAN single point with band energies, 3 runs (60 atoms, 18 k-points): from 12 s (bands at 15 k-points) to 35 s (bands at 95 k-points) on 16 vCPUs (Intel Xeon), summing to 72 s.", "r²SCAN+SOC single point with band energies (60 atoms, 18 k-points, with a search for the band edges over many further k-points): 30 s on 16 vCPUs (Intel Xeon).", "Together these used 36 vCPU-minutes."]}}